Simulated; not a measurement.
{"formula": "Ca4P6O19", "space_group": "P-1", "property": "point defect", "of": {"defect": "interstitial H"}, "method": {"name": "HSE06 supercell at one k-point, with the atoms held where r²SCAN left them after a search in PBEsol, and corrected for its size", "program": "VASP 6.6.1, with our DFT code for the band gap and the permittivities, and pydefect 0.10.1 for the correction", "known_error": "Hydrogen's levels were 0.09 eV from measured ones on average in eight semiconductors, though in wide gaps it came out deep where a shallow state is also seen."}, "notes": ["Charges from +1 to −1 were calculated, in a supercell of 116 atoms whose images lie 11.3 Å apart. There, at one mean-value k-point, away from Γ, VASP relaxed eleven defect structures with PBEsol, and then, with r²SCAN, the best at each charge that the defect held. A relaxation stops, often at its first step in the second functional, once it is predicted to gain under 4 meV more in the first or 8 meV in the second, and that gain is counted. One that runs out of steps may have up to 50 meV left. The size correction (after Kumagai and Oba) uses a static permittivity of 6.1 to 10.7 by axis.", "Only its likeliest places were calculated, so a lower one may have been missed. Only the nearest neighbours are listed, so longer bonds may be left out.", "The remaining notes are on the crystal's structure and ground state.", "The gap in r²SCAN is typically 20 to 30% too narrow, by our tests."], "caution": "Some of these results are doubtful; see the notes after them.", "values": {"host_band_gap_eV": 7.43, "stable_charges": [1, -1], "transition_levels": [{"charges": "+1/-1", "above_valence_band_eV": 4.41, "below_conduction_band_eV": 3.02}]}, "structure": {"cell": {"a": 6.872, "b": 9.173, "c": 12.82, "alpha": 109.59, "beta": 99.91, "gamma": 91.63}, "sites": [["Ca", "2i", 0.0264, 0.1837, 0.1478], ["Ca", "2i", 0.0986, 0.6484, 0.3338], ["Ca", "2i", 0.1878, 0.0094, 0.6348], ["Ca", "2i", 0.3537, 0.8716, 0.1223], ["P", "2i", 0.125, 0.1875, 0.88], ["P", "2i", 0.2049, 0.6307, 0.6212], ["P", "2i", 0.2728, 0.0526, 0.3754], ["P", "2i", 0.2857, 0.4621, 0.0923], ["P", "2i", 0.3733, 0.3314, 0.5833], ["P", "2i", 0.465, 0.759, 0.8496], ["O", "2i", 0.0023, 0.1172, 0.9436], ["O", "2i", 0.0061, 0.7753, 0.2126], ["O", "2i", 0.0496, 0.5941, 0.6795], ["O", "2i", 0.1113, 0.0958, 0.2973], ["O", "2i", 0.1286, 0.4324, 0.1523], ["O", "2i", 0.1601, 0.7245, 0.5462], ["O", "2i", 0.1792, 0.9681, 0.4417], ["O", "2i", 0.2197, 0.2677, 0.6307], ["O", "2i", 0.2404, 0.35, 0.9652], ["O", "2i", 0.2891, 0.0892, 0.8369], ["O", "2i", 0.2887, 0.477, 0.5504], ["O", "2i", 0.3066, 0.8138, 0.9163], ["O", "2i", 0.3355, 0.6204, 0.0943], ["O", "2i", 0.3502, 0.1336, 0.1202], ["O", "2i", 0.3892, 0.2156, 0.4635], ["O", "2i", 0.3902, 0.7255, 0.7181], ["O", "2i", 0.4241, 0.6185, 0.3492], ["O", "2i", 0.4378, 0.9725, 0.3201], ["O", "2i", 0.4901, 0.4047, 0.1422]], "relaxed_in": "r²SCAN", "starting_structure": "a calculated one from the Materials Project"}, "ground_state": {"method": "r²SCAN", "program": "our DFT code", "energy_above_hull_meV_per_atom": 1, "magnetic_order": "none"}, "notes_on_the_results": {"notes": ["VASP then ran HSE06 on four of the defect's structures and on the perfect cell, with the atoms held. Those are the states that were stable in r²SCAN or might become so, and the hybrid hasn't tested any other charge. The valence-band top is the perfect cell's highest level, moved by r²SCAN's step from its k-point to the true top, and the gap of 7.4 eV is HSE06's by our DFT code.", "As the Fermi level rises through the gap, the defect's charge goes from +1 to −1. (+1/−1) lies 4.41 eV above the valence-band top and 3.02 eV below the conduction-band bottom. It takes more than one electron at once (negative U), and there the charge 0 lies 1.83 eV higher.", "Counting from the valence-band top, the study from r²SCAN's energies, in the same gap, has (+1/−1) at 4.28 eV.", "At a charge of +1, it has 1 O at 1.01 Å. At a charge of −1, it has 1 P at 1.38 Å, and 3 O atoms have moved 0.8 to 0.9 Å away from it.", "HSE06 often makes so wide a gap too narrow, by a few tenths of an eV or, in the widest, by over 2 eV, so levels may lie further from one edge or both than is given, and one just inside the true gap may be missed."]}, "run_times": {"this_property": ["Our DFT code, r²SCAN single point (58 atoms, 18 k-points): 13 s on 16 vCPUs (AMD EPYC).", "Our DFT code, HSE06 single point with band energies (58 atoms, 12 k-points, bands at 1 k-point): 4.4 min on 32 vCPUs (AMD EPYC).", "Our DFT code, r²SCAN single point with band energies (58 atoms, 36 k-points, bands at 4 k-points): 26 s on 16 vCPUs (AMD EPYC).", "Our DFT code, r²SCAN DFPT Γ-point phonons, permittivity and Born charges with their ground state (58 atoms, 18 k-points, further k-points of its own for the field's response): 5.6 min on 16 vCPUs (AMD EPYC).", "pydefect, finite-size charge corrections, 20 runs: 2 to 4 s each on 4 vCPUs, summing to 52 s.", "Its runs, timed or not, include those on the perfect crystal, and the semilocal search for the defect's structures."]}}